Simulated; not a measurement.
{"fragment": "OH", "formula": "HO", "covered_by": "(Cp)*, 4 in the cell, or 2.4 a nm²", "abbreviations": {"Cp": "cyclopentadienyl, C5H5"}, "face": "Mo(321)", "about": "Part of a network of reactions for the thermal atomic layer deposition of Mo on itself. The slab was cut from the crystal at rev-vdW-DF2's lattice (a = 3.149 Å), and is 8.2 Å thick, with its lowest 45% of atoms held. It has narrow (110) terraces, between close-packed steps. In rev-vdW-DF2's tests of this slab with Cl, CO and an adatom, a finer k-mesh than the energies' moved an energy of adsorption by up to 0.02 eV (0.9%), a wider cell (where the site was the same) by 0.010 eV (0.5%), and more held layers by 0.007 eV (0.4%), where the percentages are of those energies' mean size.", "method": "Plane-wave PAW DFT in our DFT code. rev-vdW-DF2 made the structures and vibrations, from starts that learned potentials proposed, and r²SCAN+rVV10, optB88-vdW and RPBE are single points on those structures. optB88-vdW is close kin to rev-vdW-DF2, so their agreement shows little. RPBE has no dispersion, so it binds large fragments too weakly, to the slab and to each other. A star marks what is adsorbed. Energies are electronic, with no zero-point energy unless they say so. PET-MAD ran with D3 dispersion. The slab is Mo99, with its lowest 45 atoms held, in a cell of 1.67 nm² by 25 Å, with a dipole correction. Its k-mesh is 2×2 shifted for structures and 2×2 shifted for energies, which are extrapolated from a Gaussian smearing of 0.2 eV. Each energy had a search for lower electronic states. rev-vdW-DF2's also tested for a magnet, and the other methods have spin only where it found one. In a bond or a structure the slab's atoms are marked (s) and the layer's (l), and z is from the slab's highest atom under the layer alone. Atoms count as bonded within 1.22 times the sum of their covalent radii plus 0.1 Å, and hollows of different stacking aren't told apart. Wavenumbers are with the slab held still, so by the reduced mass the stretch of a bond to one of its atoms is too low, by up to about half where that atom is much the lighter. The layer is held still too, so the stretch of a heavy atom's bond to one of its light atoms can be several times too low. The layer's copies are spectators, and whatever the equation names is added to them. Every structure has that same count, which stay whole on the slab but are arranged anew, and its energy is taken against the layer alone, as its own search arranged it, which needn't be the lowest way. What is added can squeeze the spectators into the rest of a small cell, which can cost more than on a wide face at this coverage. Only a metal atom that is added, bare or in a complex, may bond to spectators, and not if one of its ligands is their like. Any other bond to one counts as another species, and so as another step. Whether such a layer would form, or last at a process's temperature, isn't tested here.", "the_layer_alone_in_rev-vdW-DF2": {"copies_by_their_bonds": {"C to 1 Mo; C to 2 Mo (×4)": 2, "C to 1 Mo (×4); C to 2 Mo": 2}}, "known_errors": ["Against 9 binding energies of H, O and small molecules on Ru, Rh and Ir, derived from measurements, the mean absolute error was 0.33 eV (29% of the mean size) in rev-vdW-DF2, 0.49 (43%) in r²SCAN+rVV10, 0.33 (29%) in optB88-vdW and 0.29 (25%) in RPBE. In rev-vdW-DF2, all of them were too strong. RPBE's error is mostly that of NH₃ and two alkanes, which it binds too weakly or not at all. In rev-vdW-DF2, 7 differences between them of over 0.2 eV (0.61 on average) were 25% off, and 100% had the right sign. So rev-vdW-DF2 missed our pass mark (0.2 eV and 25%, with differences under 50% off and 85% right in sign). Trends between faces are barely tested. No measured case had a halogen, a precursor or a large ligand, or was on Mo or a compound.", "That check is of clean faces. Among spectators only two values were checked, water's binding among O on Ru and CO's barrier to burning among O on Rh (with 0.44 of a layer, against the measured 0.5), and the mean absolute error was 0.18 eV (20% of the mean size) in rev-vdW-DF2, 0.33 (37%) in r²SCAN+rVV10, 0.18 (21%) in optB88-vdW and 0.27 (30%) in RPBE. These are too few for a pass.", "A lower arrangement may exist. A fragment that is no step's reactant has seldom had such a start.", "Of 161 random states and tops on covered faces, a search twice as long from another seed found one lower by over 0.1 eV for 29 (18%), by 1.12 eV at most, and only a higher one for 25. It found one for 1 of the 2 that had none.", "In 14 random cases with no spin in the narrower cells, VASP's r²SCAN+rVV10 gave the saddles' heights over their two ends within 0.008 eV of this program's on average (1.0% of their mean size), and 0.04 eV at worst."], "search": "The learned potential PET-MAD relaxed 65 starts, and then 32 changes to the lowest. Some were set aside, as it bonded to a spectator (4 starts); a spectator broke up (1 start). Another learned potential relaxed the lowest again. DFT relaxed 4 of the proposed structures.", "reaction": "H2O(g) → OH* + 0.5 H2(g)", "its_energy_eV": {"covered": {"rev-vdW-DF2": -1.6, "r²SCAN+rVV10": -1.79, "optB88-vdW": -1.68, "RPBE": -1.17, "range": "0.62 eV, 40% of their mean size (0.19 eV without RPBE)", "signs": "agree"}, "clean": {"rev-vdW-DF2": -1.81, "r²SCAN+rVV10": -1.99, "optB88-vdW": -1.86, "RPBE": -1.45}}, "rise_from_the_clean_face_eV": {"rev-vdW-DF2": 0.21, "r²SCAN+rVV10": 0.2, "optB88-vdW": 0.19, "RPBE": 0.28, "range": "0.09 eV, 41% of their mean size (0.02 eV without RPBE)", "signs": "agree"}, "in_rev-vdW-DF2": {"bonded": "O to 2 Mo", "bonded_on_the_clean_face": "O to 2 Mo", "bonds_to_the_slab_Å": {"O1–Mo(s)": [2.12, 2.17]}, "own_bonds_Å": {"O1–H2": 0.98}, "bader_charge_e": -0.63, "bader_charges_e": {"O1": -1.16, "H2": 0.54}, "work_function_eV": {"the_layer_alone": 3.48, "with_it": 3.5}, "wavenumbers_cm-1": "106 289 428 550 688 3595", "to_the_nearest_spectators_Å": ["O1–H(l) 2.66", "O1–H(l) 2.74", "H2–H(l) 2.98"], "structure_Å": "O1 0.00 0.00 1.41; H2 -0.48 0.83 1.59; Mo(s) -1.00 -1.06 -0.20; Mo(s) 1.32 0.26 -0.23; H(l) -1.24 -2.17 2.32; H(l) 1.67 1.92 2.41; H(l) -1.46 3.63 1.81"}, "notes": ["Some of the clean face's values are from a cell of another width."], "run_times": ["a search for a fragment's layers with the learned potential PET-MAD (189 atoms): 6,942 s on 16 vCPUs (AMD EPYC).", "anneals by molecular dynamics, and relaxations with a learned potential, and not DFT (139 atoms): 116 s on one shared H100.", "relaxations with a learned potential, and not DFT, 2 runs (139 to 141 atoms): 1 to 2 s each on one shared H100.", "rev-vdW-DF2 relaxation of a slab in our DFT code, 9 runs (139 to 141 atoms): 253 to 1,188 s each on 16 vCPUs (AMD EPYC, Intel Xeon).", "rev-vdW-DF2 single point on a slab in our DFT code, with a search for lower electronic states, 6 runs (139 to 141 atoms): 64 to 2,107 s each on 16 vCPUs (AMD EPYC, Intel Xeon).", "a search for a fragment's poses with the learned potential PET-MAD (101 atoms): 204 s on 16 vCPUs (Intel Xeon).", "a search for a fragment's poses among spectators with the learned potential PET-MAD (141 atoms): 503 s on 16 vCPUs (AMD EPYC).", "r²SCAN+rVV10 single point on a slab in our DFT code, with a search for lower electronic states, 3 runs (139 to 141 atoms): 267 to 464 s each on 16 vCPUs (AMD EPYC, Intel Xeon).", "optB88-vdW single point on a slab in our DFT code, with a search for lower electronic states, 3 runs (139 to 141 atoms): 73 to 216 s each on 16 vCPUs (AMD EPYC, Intel Xeon).", "RPBE single point on a slab in our DFT code, with a search for lower electronic states, 3 runs (139 to 141 atoms): 49 to 79 s each on 16 vCPUs (AMD EPYC, Intel Xeon).", "rev-vdW-DF2 force constants of an adsorbate by finite differences in our DFT code (141 atoms): 1,413 s on 16 vCPUs (Intel Xeon)."]}